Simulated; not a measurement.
{"formula": "ZrRh2Pt", "space_group": "P4/mmm", "property": "Bader charges", "method": {"name": "r²SCAN, with Bader's analysis of the density", "program": "our DFT code", "known_error": "In our tests on over 100 crystals, our DFT code's and VASP's mean charges of an element differed by 0.01 e in the median, and by about 0.3 e at most, in perchlorates, where our DFT code's match a calculation with all the electrons."}, "notes": ["A Bader charge is not an oxidation state: in a salt it's usually smaller, and in an alloy it also counts how the atoms share the space.", "Our own script averages the atoms' charges, and gives any maximum of the density on a bond between two like atoms of a non-metal or metalloid to those atoms.", "Electrons between the atoms, as in an electride, count as an atom's unless the density has a maximum there.", "The values leave out spin–orbit coupling."], "structure": {"cell": {"a": 3.986, "c": 3.896}, "sites": [["Zr", "1a", 0, 0, 0], ["Rh", "2e", 0, 0.5, 0.5], ["Pt", "1c", 0.5, 0.5, 0]], "relaxed_in": "r²SCAN", "starting_structure": "a calculated one from the Alexandria database"}, "values": {"mean_charges_e": {"Zr": 1.82, "Rh": -0.46, "Pt": -0.9}, "mean_basin_volumes_Å3": {"Zr": 11.6, "Rh": 15.9, "Pt": 18.4}}, "ground_state": {"method": "r²SCAN", "program": "our DFT code", "energy_above_hull_meV_per_atom": 0, "magnetic_order": "none"}, "run_times": {"this_property": ["Our DFT code, r²SCAN single point with Bader charges (4 atoms, 3,380 k-points): 19 s on 4 vCPUs (AMD EPYC)."]}}